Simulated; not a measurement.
{"formula": "Y3Mg2C", "space_group": "Cmmm", "property": "plasma frequency and Fermi velocity", "method": {"name": "r²SCAN", "program": "The DFT code and BoltzTraP2 26.3.1", "known_error": "In our tests on 28 metals, its plasma frequencies missed the measured ones by 13% in the median and were mostly too high, most of all in the magnets Fe and FeSn, at 1.7 and 2.6 times the measured."}, "notes": ["BoltzTraP2 interpolated the bands from 1640 irreducible k-points. The sums over the Fermi surface are at 300 K, without spin–orbit coupling. The plasma frequency is Drude's, unscreened. All electrons are taken to have one mean free path λ, which isn't calculated. Correlations that make electrons heavier are left out.", "These are the figures of the magnetic order that is given, and can change much with that order.", "The remaining notes are on the crystal's structure and ground state.", "r²SCAN can give a metal moments that are too large, or that the real one lacks, and can choose the wrong order."], "values": {"plasma_frequency_eV": 2.32, "rms_fermi_velocity_1e5_m_per_s": 2.89, "resistivity_times_mean_free_path_1e-16_ohm_m2": 29.7, "lowest_plasma_frequency_eV": 1.44, "highest_plasma_frequency_eV": 3.02, "resistivity_times_mean_free_path_along_best_axis_1e-16_ohm_m2": 20.0, "resistivity_times_mean_free_path_along_worst_axis_1e-16_ohm_m2": 59.6, "spin_polarisation_of_current_percent": -32}, "structure": {"cell": {"a": 5.099, "b": 16.498, "c": 3.549}, "sites": [["Y", "2a", 0, 0, 0], ["Y", "4j", 0, 0.3965, 0.5], ["Mg", "4i", 0, 0.2024, 0], ["C", "2b", 0.5, 0, 0]], "relaxed_in": "r²SCAN", "starting_structure": "a calculated one from the Alexandria database"}, "ground_state": {"method": "r²SCAN", "program": "dft", "energy_above_hull_meV_per_atom": 45, "magnetic_order": "ferromagnetic"}, "notes_on_the_results": {"notes": ["The plasma frequency is 3.02 eV along c, 2.21 along a and 1.44 along b, with a root mean square of 2.32.", "The resistivity times λ is 20.0 × 10⁻¹⁶ Ω m² along c, 29.3 along a and 59.6 along b, with a harmonic mean of 29.7.", "The mean plasma frequency is 1.35 eV for the majority spin and 1.88 eV for the minority spin, which add in squares. In these sums the two spins have 0.21 and 0.40 states per eV and atom, with root-mean-square velocities of 2.89 and 2.89 × 10⁵ m/s. With one relaxation time, the current's spin polarisation is 32%, in favour of the minority spin."]}, "run_times": {"this_property": ["r²SCAN single point with band energies, 8 runs (6 atoms, 560 k-points, spin-polarised): from 12 s (bands at 100 k-points) to 19 s (bands at 820 k-points) on 16 vCPUs (AMD EPYC), summing to 2.2 min.", "BoltzTraP2, band interpolation and Boltzmann transport, 4 runs (6 atoms, 11 bands): from 5 s (100 irreducible k-points) to 16 s (1,640 irreducible k-points) on 4 vCPUs (Intel Xeon), summing to 32 s.", "Together these used 37 vCPU-minutes."]}}